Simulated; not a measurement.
{"formula": "Ag3VSe3S", "space_group": "R3m", "property": "point defect", "of": {"defect": "Ag vacancy"}, "method": {"name": "HSE06 supercell at one k-point, with the atoms held where r²SCAN+rVV10 left them after a search in PBEsol, and corrected for its size", "program": "VASP 6.6.1, with our DFT code for the band gap and the permittivities, and pydefect 0.10.1 for the correction"}, "notes": ["Charges from +1 to −1 were calculated, in a supercell of 48 atoms whose images lie 10.3 Å apart. There, at one mean-value k-point, away from Γ, VASP relaxed six defect structures with PBEsol, and then, with r²SCAN+rVV10, the best at each charge that the defect held. A relaxation stops, often at its first step in the second functional, once it is predicted to gain under 4 meV more in the first or 8 meV in the second, and that gain is counted. One that runs out of steps may have up to 50 meV left. The size correction (after Kumagai and Oba) uses a static permittivity of 6.5 to 6.9 by axis.", "The remaining notes are on the crystal's structure and ground state.", "r²SCAN+rVV10 puts Cu's and Ag's filled d levels too high, so such a compound's gap is typically 0.6 to 1.1 eV too narrow, and can close."], "caution": "Some of these results are doubtful; see the notes after them.", "values": {"host_band_gap_eV": 1.55, "stable_charges": [0, -1], "transition_levels": [{"charges": "0/-1", "above_valence_band_eV": null, "below_conduction_band_eV": null}]}, "structure": {"cell": {"a": 8.378, "c": 10.852}, "sites": [["Ag", "9b", 0.1674, 0.8326, 0], ["V", "3a", 0, 0, 0.1655], ["Se", "9b", 0.1562, 0.8438, 0.2374], ["S", "3a", 0, 0, 0.9614]], "relaxed_in": "r²SCAN+rVV10", "starting_structure": "a calculated one from the Open Quantum Materials Database"}, "ground_state": {"method": "r²SCAN+rVV10", "program": "our DFT code", "energy_above_hull_meV_per_atom": 92, "magnetic_order": "none"}, "notes_on_the_results": {"notes": ["VASP then ran HSE06 on three of the defect's structures and on the perfect cell, with the atoms held. Those are the states that were stable in r²SCAN or might become so, and the hybrid hasn't tested any other charge. The valence-band top is the perfect cell's highest level, moved by r²SCAN's step from its k-point to the true top, and the gap of 1.5 eV is HSE06's by our DFT code.", "A carrier is widely spread in the hybrid. In so small a cell its exchange with itself and the size correction then make its level too deep, so that isn't settled. In our tests such acceptors came out 0.15 to 0.35 eV deeper than measured.", "As the Fermi level rises through the gap, the defect's charge goes from 0 to −1. (0/−1) isn't settled, and came out 0.38 eV above the valence-band top and 1.17 eV below the conduction-band bottom. No positive state was found to be stable in the gap (though the crossing (+1/0) lies only 0.04 eV inside the valence band).", "Counting from the valence-band top, the study from r²SCAN+rVV10's energies, in the same gap, has (0/−1) at 0.20 eV.", "At a charge of −1, its nearest S (at first 2.46 Å away) moves about 0.2 Å inwards, and its 3 nearest Se (at first 2.57 Å away) move about 0.25 Å inwards. At a charge of 0, with one unpaired electron, its nearest S (at first 2.46 Å away) moves about 0.25 Å inwards, and its 3 nearest Se (at first 2.57 Å away) move about 0.3 Å inwards.", "At a charge of 0 a carrier has a wide orbital, which in so small a cell gains up to 0.10 eV too much by exchange with itself, so it may be bound that much less."], "on_the_method": {"known_error": "This sort of defect wasn't checked systematically, but donors' levels deeper than 0.1 eV were 0.3 eV from measured ones on average, and anion vacancies' 0.5 eV."}}, "run_times": {"this_property": ["Our DFT code, r²SCAN single point, 2 runs (8 atoms): 10 s (54 k-points) and 15 s (196 k-points) on 4 vCPUs (AMD EPYC).", "Our DFT code, r²SCAN single point with band energies, 3 runs (8 atoms, 108 k-points): from 9 s (bands at 8 k-points) to 44 s (bands at 26 k-points) on 4 vCPUs, summing to 85 s.", "Our DFT code, HSE06 single point with band energies (8 atoms, 80 k-points, bands at 3 k-points): 2.4 min on 16 vCPUs (Intel Xeon).", "Our DFT code, r²SCAN single point with band energies (8 atoms, 108 k-points, bands at 4 k-points): 11 s on 4 vCPUs (Intel Xeon).", "Our DFT code, r²SCAN DFPT Γ-point phonons, permittivity and Born charges with their ground state (8 atoms, 108 k-points, further k-points of its own for the field's response): 53 s on 16 vCPUs (Intel Xeon).", "pydefect, finite-size charge corrections, 9 runs: 2 to 3 s each on 4 vCPUs (AMD EPYC), summing to 19 s.", "Its runs, timed or not, include those on the perfect crystal, and the semilocal search for the defect's structures."]}}